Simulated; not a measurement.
{"formula": "CaMnCuGe2", "space_group": "I-4m2", "property": "altermagnetism and spin splitting", "method": {"name": "r²SCAN", "program": "dft", "known_error": "Its classing of a given order agreed with a second analysis for all 137 antiferromagnets in our tests, so it is as sure as the calculated order and structure."}, "notes": ["The remaining notes are on the crystal's structure and ground state.", "r²SCAN can give a metal moments that are too large, or that the real one lacks, and can choose the wrong order."], "values": {"is_altermagnet": false, "largest_spin_moment_within_a_sphere_μB": 3.69}, "structure": {"cell": {"a": 4.145, "c": 10.596}, "sites": [["Ca", "2a", 0, 0, 0], ["Mn", "2c", 0, 0.5, 0.25], ["Cu", "2d", 0, 0.5, 0.75], ["Ge", "4e", 0, 0, 0.3805]], "relaxed_in": "r²SCAN", "starting_structure": "a calculated one from the Alexandria database"}, "ground_state": {"method": "r²SCAN", "program": "dft", "energy_above_hull_meV_per_atom": 13, "magnetic_order": "antiferromagnetic"}, "notes_on_the_results": {"notes": ["In the calculated order, spins are parallel out to 5.86 Å, and opposed in all of the Mn–Mn pairs at 6.05 Å and in none at 8.29 Å. The real crystal's pattern can be another.", "It isn't an altermagnet, since a translation takes one spin's atoms to the other's, which makes the two spins' bands the same at every k-point. None of the orders that were searched is one."]}}